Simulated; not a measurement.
{"formula": "Ca3TeO6", "space_group": "P2_1/c", "property": "thermal expansion", "method": {"name": "the quasi-harmonic approximation to first order (Grüneisen's relation), by finite displacements in r²SCAN", "program": "The DFT code for the forces and stresses, with our own scripts for the phonons and their sums", "known_error": "In our test of r²SCAN on 31 insulators without moments, mostly simple and all bonded in three dimensions, the mean coefficient near 300 K was typically 9% from the measured one, and nine in ten were within 20%, while the seven whose axes were compared, all uniaxial, were typically 1 × 10⁻⁶/K off along an axis and 4 at worst, which a crystal that expands more may exceed."}, "notes": ["The phonons are frozen waves at one special wavevector, in a supercell of 80 atoms, with the crystal pulled and pushed by up to 0.8%.", "The modes and the stiffness are kept as at 0 K, so above 300 K a real crystal's coefficient usually rises further than these do.", "The full quasi-harmonic approximation, which lets the crystal soften as it swells and here, as a simplification, takes each frequency as a straight line in the strain, tends to overshoot in insulators.", "The listed modes are at the volume of 0 K, and their Grüneisen parameters are for pressure from all sides. A single mode's is less sure than a group's, above all at a low frequency.", "Left out are defects, melting and other changes of phase, and any anharmonicity beyond the modes' shift with strain.", "A mean coefficient is over the directions, and at one temperature unless a range is named. The bulk moduli are Reuss's bound. Those at 0 and 300 K are the static lattice's at those temperatures' volumes, so they have only the softening that comes from swelling. The modes are grouped by frequency, and their Grüneisen parameters are weighted by heat capacity. Those, the thermal pressures and any compliances are at the volume of 0 K with zero-point motion, and the mean coefficient is the thermal pressure over three times the modulus there.", "Wavevectors q are in the reciprocal axes of the conventional cell.", "The values leave out spin–orbit coupling.", "The remaining notes are on the crystal's structure and ground state.", "The gap in r²SCAN is typically 20 to 30% too narrow, by our tests."], "structure": {"cell": {"a": 5.566, "b": 5.812, "c": 9.742, "beta": 124.55}, "sites": [["Ca", "2a", 0, 0, 0], ["Ca", "4e", 0.2288, 0.0549, 0.745], ["Te", "2d", 0.5, 0, 0.5], ["O", "4e", 0.1689, 0.1784, 0.4505], ["O", "4e", 0.26, 0.7258, 0.43], ["O", "4e", 0.3885, 0.0542, 0.2752]], "relaxed_in": "r²SCAN", "starting_structure": "a calculated one from the Materials Project"}, "values": {"mean_linear_expansion_at_300_K_1e-6_per_K": 9.0, "expansion_by_axis_at_300_K_1e-6_per_K": {"a": 12.9, "b": 3.8, "c": 12.5}, "principal_expansions_at_300_K_1e-6_per_K": [3.8, 9.7, 13.6], "mean_linear_expansion_by_temperature_1e-6_per_K": {"100 K": 3.9, "200 K": 7.4, "300 K": 9.0, "400 K": 9.9, "500 K": 10.3, "700 K": 10.7, "1000 K": 11.0, "1300 K": 11.1}, "mean_linear_expansion_from_300_to_1000_K_1e-6_per_K": 10.5, "fully_quasi_harmonic_expansion_at_300_K_1e-6_per_K": 9.4, "mean_gruneisen_parameter_at_300_K": 1.33, "mean_frequency_by_third_of_the_modes_cm-1": {"lowest": 150, "middle": 316, "highest": 572}, "gruneisen_parameter_by_third_of_the_modes": {"lowest": 1.5, "middle": 1.4, "highest": 1.0}, "part_of_mean_expansion_by_third_of_the_modes_1e-6_per_K": {"lowest": 4.0, "middle": 3.3, "highest": 1.7}, "thermal_pressure_at_300_K_MPa_per_K": 3.3, "zero_point_swelling_percent_of_volume": 0.78, "volume_at_300_K_Å3_per_atom": 13.14, "density_at_300_K_g_per_cm3": 4.35, "static_bulk_modulus_GPa": 125, "bulk_modulus_at_0_K_GPa": 122, "bulk_modulus_at_300_K_GPa": 119, "heat_capacity_at_constant_pressure_at_300_K_J_per_K_mol_atoms": 19.6, "specific_heat_at_300_K_J_per_g_K": 0.571, "calculated_wavevectors": [{"at": "q = (1/4, 1/4, 1/4)", "modes_as_cm-1_and_gruneisen_parameter": [[86, 0.5], [93, 1.5], [99, 1.0], [103, 1.0], [108, 0.4], [119, 1.0], [124, 2.1], [129, 1.7], [135, 1.1], [153, 1.9], [156, 1.1], [163, 1.8], [169, 1.5], [178, 1.9], [184, 1.43], [193, 1.96], [201, 2.04], [202, 1.97], [207, 1.65], [207, 1.75], [233, 1.87], [246, 1.86], [251, 1.89], [261, 1.51], [264, 1.57], [273, 1.54], [281, 1.59], [282, 1.79], [289, 1.87], [303, 1.46], [313, 1.18], [317, 1.32], [336, 1.14], [340, 1.14], [350, 1.23], [351, 1.29], [398, 0.78], [401, 0.72], [411, 0.79], [416, 0.88], [426, 0.78], [430, 0.93], [435, 0.94], [442, 0.87], [473, 0.87], [477, 0.88], [486, 0.9], [491, 0.89], [585, 1.22], [592, 1.25], [604, 1.2], [607, 1.19], [620, 1.3], [624, 1.29], [637, 1.25], [655, 1.1], [699, 1.1], [711, 1.02], [720, 1.01], [725, 1.0]]}]}, "ground_state": {"method": "r²SCAN", "program": "dft", "energy_above_hull_meV_per_atom": 0, "magnetic_order": "none"}, "notes_on_the_results": {"notes": ["As a check, a set that samples the zone more coarsely (one special wavevector, in a supercell of 40 atoms) gives a mean coefficient of 9.3 × 10⁻⁶/K and a mean Grüneisen parameter of 1.37, both at 300 K. In one direction the two sets' coefficients differ by up to 1.3 × 10⁻⁶/K. Both sets were chosen by the learned potentials PET-OMAD and PET-MAD, which give 11.8 and 9.6 × 10⁻⁶/K for the mean coefficient at 300 K, on structures that the potentials relaxed and DFT didn't.", "In the coarser set of wavevectors, the Grüneisen parameters of the groups of modes differ by up to 0.09, and their mean frequencies by up to 1%.", "No mode at these wavevectors has a negative Grüneisen parameter.", "In so low a symmetry the expansion's principal directions needn't be the cell's axes. That of the lowest coefficient lies at 90° to a, 0° to b and 90° to c, and that of the highest at 24° to a, 90° to b and 32° to c. At the rate that holds at 300 K, β changes by +0.18° for each 1000 K.", "In DFT the crystal has no imaginary mode at the wavevectors that were calculated for these numbers, near the volume that zero-point motion gives it. It is stable throughout the zone in the learned potentials PET-OMAD, PET-MAD and PET-OMat, on structures that the potentials relaxed and DFT didn't.", "A separate calculation of its harmonic spectrum, by frozen waves, found no imaginary mode at its own wavevectors."]}, "run_times": {"this_property": ["The learned potential PET-OMAD, relaxation, and quasi-harmonic phonons in supercells (20-atom unit cell): 2.9 min on 16 vCPUs (AMD EPYC).", "The learned potential PET-MAD, relaxation, and quasi-harmonic phonons in supercells (20-atom unit cell): 3.6 min on 16 vCPUs (AMD EPYC).", "The learned potential PET-OMat, relaxation, and quasi-harmonic phonons in supercells (20-atom unit cell): 2.0 min on 16 vCPUs (AMD EPYC).", "r²SCAN single point, 56 runs (20 atoms, 96 k-points): 15 to 30 s each on 4 vCPUs (AMD EPYC), summing to 17 min.", "r²SCAN single point, 360 runs: from 9 s (40 atoms, 16 k-points) to 32 s (80 atoms, 8 k-points) on 16 vCPUs (AMD EPYC), summing to 1.8 h.", "Together these used 33 vCPU-hours."]}}